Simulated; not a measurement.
{"formula": "NH3", "space_group": "P2_13", "property": "infrared spectrum", "method": {"name": "r²SCAN+rVV10, from the harmonic vibrations at Γ and the Born charges, with the response to a field in r²SCAN", "program": "dft", "known_error": "In our tests of r²SCAN on 200 measured infrared and Raman lines of 41 crystals, half of the frequencies were within 1.6% and nine in ten within 7%, soft ones worst, but no intensity was compared with a measurement."}, "notes": ["By symmetry, the optical modes are 4A + 4E, seen in Raman spectra alone; and 11T, seen in both Raman and infrared spectra.", "Harmonic stretches of bonds to H lie several per cent above the real ones.", "The remaining notes are on the crystal's structure and ground state.", "One of its competing phases is an azide, and r²SCAN makes azides too stable beside N₂. So an azide can seem stable though the real one would release energy by giving off N₂.", "In a crystal of molecules, the gap in r²SCAN+rVV10 was typically 35 to 45% narrower than by G₀W₀ in our tests."], "caution": "Some of these results are doubtful; see the notes after them.", "structure": {"cell": {"a": 4.889}, "sites": [["N", "4a", 0.0338, 0.0338, 0.0338], ["H", "12b", 0.0218, 0.3595, 0.3664]], "relaxed_in": "r²SCAN+rVV10", "starting_structure": "a calculated one from the Materials Project"}, "values": {"infrared_active_lines": 11, "strongest_line_cm-1": 3504, "its_intensity_km_per_mol": 343, "total_intensity_km_per_mol": 1089, "highest_polar_longitudinal_frequency_cm-1": 3519, "lines": [{"frequency_cm-1": 128, "symmetry": "A", "relative_intensity": null, "raman_active": true, "kinetic_energy": "N 74%, H 26%", "motion": "shifts NH₃ groups"}, {"frequency_cm-1": 435, "symmetry": "T", "relative_intensity": 87, "raman_active": true, "kinetic_energy": "H 98%", "motion": "turns NH₃ groups"}, {"frequency_cm-1": 635, "symmetry": "T", "relative_intensity": 4, "raman_active": true, "kinetic_energy": "H 92%", "motion": "turns NH₃ groups"}, {"frequency_cm-1": 1103, "symmetry": "T", "relative_intensity": 60, "raman_active": true, "kinetic_energy": "H 87%", "motion": "bends NH₃ groups"}, {"frequency_cm-1": 1662, "symmetry": "T", "relative_intensity": 8, "raman_active": true, "kinetic_energy": "H 94%", "motion": "bends NH₃ groups"}, {"frequency_cm-1": 3370, "symmetry": "T", "relative_intensity": 8, "raman_active": true, "kinetic_energy": "H 98%", "motion": "stretches N–H symmetrically"}, {"frequency_cm-1": 3484, "symmetry": "T", "relative_intensity": 49, "raman_active": true, "kinetic_energy": "H 92%", "motion": "stretches N–H antisymmetrically"}, {"frequency_cm-1": 3504, "symmetry": "T", "relative_intensity": 100, "raman_active": true, "kinetic_energy": "H 92%", "motion": "stretches N–H antisymmetrically"}], "all_absorbing_lines_cm-1": [172, 221, 325, 435, 635, 1103, 1662, 1715, 3370, 3484, 3504], "their_relative_intensities": [0, 0, 0, 87, 4, 60, 8, 0, 8, 49, 100]}, "ground_state": {"method": "r²SCAN+rVV10", "program": "dft", "energy_above_hull_meV_per_atom": 0, "magnetic_order": "none"}, "notes_on_the_results": {"notes": ["The second strongest line, at 435 cm⁻¹, is 87% as strong as the strongest, so a small error could make them change places.", "The Born charges, as means over directions and each element's atoms, are −0.88 for N and 0.29 for H. A flat surface's strongest phonon polariton, at which the permittivity is −1, lies at 3514 cm⁻¹.", "The lines are at their harmonic, transverse frequencies. Stability away from Γ wasn't calculated. Only some are described one by one, mostly the strongest. Intensities are areas, averaged over directions and for a mole of the formula as it's written. A relative one has the largest as 100, and is null where symmetry forbids the line. Only the main shares of the kinetic energy are given."]}, "run_times": {"this_property": ["r²SCAN+rVV10 finite-difference Γ-point phonons with their ground state (16 atoms, 5×5×5 k-mesh): 41 s on 16 vCPUs (AMD EPYC).", "r²SCAN DFPT permittivity and Born charges with their ground state (16 atoms, 5×5×5 k-mesh): 9 s on 16 vCPUs (AMD EPYC).", "Together these used 13 vCPU-minutes."]}}